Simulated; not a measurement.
{"formula": "Ba3InS4Cl", "space_group": "I4/mcm", "property": "relaxed structure and ground state", "method": {"name": "vdW-DF3-opt2", "program": "VASP 6.6.1", "in_general": "The crystal is relaxed with density functional theory in VASP, a plane-wave PAW code, using vdW-DF3-opt2, a nonlocal van der Waals functional, with spin. DFT starts from a learned potential's guess (PET-MAD or PET-OMat) where that lies near the starting structure, and from the starting structure too where the guess goes far. A few collinear magnetic orders are tried wherever a moment survives, and the relaxation keeps the starting symmetry unless such an order lowers it. All this is at 0 K, for perfectly ordered crystals, without zero-point energy, spin–orbit coupling or a Hubbard U. VASP gives the energies, forces and stresses, and our own optimiser moves the atoms and the cell, with the stress corrected for the finite cutoff."}, "structure": {"cell": {"a": 8.299, "c": 14.408}, "sites": [["Ba", "4a", 0, 0, 0.25], ["Ba", "8h", 0.1526, 0.6526, 0], ["In", "4b", 0, 0.5, 0.25], ["S", "16l", 0.1611, 0.6611, 0.3579], ["Cl", "4c", 0, 0, 0]], "relaxed_in": "vdW-DF3-opt2", "starting_structure": "a measured one from the Crystallography Open Database", "before_relaxation": {"space_group": "I4/mcm", "cell": {"a": 8.361, "c": 14.381}, "sites": [["Ba", "4a", 0, 0, 0.25], ["Ba", "8h", 0.1543, 0.6543, 0], ["In", "4b", 0, 0.5, 0.25], ["S", "16l", 0.1579, 0.6579, 0.3578], ["Cl", "4c", 0, 0, 0]]}}, "values": {"volume_Å3_per_atom": 27.56, "density_g_per_cm3": 4.62, "formation_energy_eV_per_atom": -1.94, "band_gap_eV": 2.73, "least_direct_gap_eV": 2.87, "magnetic_order": "none"}, "measured": ["Measured at an unlisted temperature: a = 8.361 Å and c = 14.381 Å (Pan et al., Journal of Solid State Chemistry, 2014; COD 1562238). The relaxed volume is 1.3% smaller. In the measured cell, the relaxed fractional coordinates put every atom within 0.04 Å of its measured place."], "notes_on_the_results": {"notes": ["Relaxed Ba₃InS₄Cl: space group I4/mcm, 18 atoms in the primitive cell, 27.56 Å³ per atom, 4.62 g/cm³", "Neighbours: Ba1 has 8 S at 3.48 Å and 2 Cl at 3.60 Å. Ba2 has 6 S (2 at 3.00 and 4 at 3.31 Å) and 2 Cl at 3.15 Å. In has 4 S at 2.45 Å [InS₄ tetrahedron, angles 101 to 114°]. S has 1 In at 2.45 Å and 5 Ba (1 at 3.00, 2 at 3.31 and 2 at 3.48 Å). Cl has 6 Ba (4 at 3.15 and 2 at 3.60 Å). The shortest Ba–Ba distance is 3.58 Å.", "Formation energy: −1.940 eV per atom, from bcc Ba (space group Im-3m), tetragonal In (space group I4/mmm), orthorhombic S₈ (space group Fddd) and Cl₂ molecules.", "Magnetism: no moments survive from a start with parallel spins.", "Band gap (vdW-DF3-opt2): 2.73 eV, indirect, from Γ to the zone-boundary point k = (0, 0, 1). The least direct gap is 2.87 eV, at the zone-boundary point k = (0, 0, 1). Here k is in the reciprocal axes of the conventional cell."]}, "run_times": {"this_calculation": ["VASP, vdW-DF3-opt2 single point, 2 runs (18 atoms): 71 s (16 k-points, spin-polarised, light settings) and 1.7 min (75 k-points) on 32 vCPUs.", "The learned potential PET-OMat, finite-difference Hessian to precondition DFT's relaxation (18 atoms): 13 s on 4 vCPUs (AMD EPYC).", "VASP, vdW-DF3-opt2 relaxation (18 atoms, 16 k-points, 4 steps): 3.3 min on 32 vCPUs (AMD EPYC).", "VASP, vdW-DF3-opt2 single point with band energies (18 atoms, 3×3×3 k-mesh, bands at 57 k-points): 4.2 min on 32 vCPUs (AMD EPYC).", "Together these used 5.5 vCPU-hours."]}}